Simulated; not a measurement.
{"material": "amorphous SiO₂/largely crystalline HfO₂ with an oxide layer of 75% Li and 25% Al", "family": "dipole layers between amorphous silica and largely crystalline hafnia", "design": {"dopant": "Al", "codopant": "Li", "share": 75}, "added_cations_1e14_per_cm2": {"Al": 1.81, "Li": 5.44}, "method": "Learned potentials made this structure. NEP89 quenched the two films, and PET-MAD relaxed them, and then, with every mass set to 25 u, melted the middle of the stack at 5000 K, held it at 3200 K for 4.5 ps, cooled it to 1400 K in 9 ps and then to 100 K, and relaxed it. r²SCAN at 500 eV (PAW, Γ point, dipole correction) then relaxed it for up to 12 steps, towards 0.12 eV/Å. Atoms tagged 0 stayed where the potentials put them, and those tagged 2 moved as one body. The undoped stacks' and crystalline oxides' values were calculated beforehand in the DFT code, with the same PAW files. A threshold shift is the vacuum step of a blank, which is the same stack with a layer of HfO₂, less this stack's.", "check_against_measurements": "This method missed its check: for six elements, differences between mean shifts were 0.32 V off, where 0.25 was allowed and predicting no change gives 0.44. That supports a large change's direction, and not its size. The other quantities are unchecked. Measured with Al alone, in other stacks: +40 mV for each 10¹⁴/cm² (Suarez-Segovia et al., IEEE Electron Device Letters), and +0.12 V for 0.56 nm of its oxide (Zheng et al., IEEE Transactions on Electron Devices, 2022). No measured shift was compared for Li.", "limits": "There is no silicon channel, gate metal or fixed charge, and the layer was put at the interface by hand. The potentials have no explicit long-range electrostatics. PET-MAD's energies favour large dipoles more than r²SCAN's do, so it probably exaggerates differences between layers. The slab's free faces can set its gap. The melt's height is fixed by an assumed volume for each oxide, which the added thickness mostly repeats.", "note": "This is one small glass. Its step scatters from glass to glass by 0.6 to 1.2 V, depending on the layer, so only the mean of many is a prediction. A state's shares are as the DFT code divides it among the atoms, and another division would give other shares.", "zero_of_the_shifts": "The blank only adds HfO₂ to HfO₂, which should shift nothing, yet its vacuum step lies 0.26 ± 0.05 V from that of the stack with no layer, for an unknown cause. So the zero of these shifts is unsure by about that much, and those from the blank were mostly more negative than the measured ones.", "threshold_shift_of_all_cells_V": {"mean": -0.633, "standard_error": 0.081, "cells": 126, "mean_from_the_stack_with_no_layer": -0.372}, "r2SCAN": {"vacuum_step_hafnia_less_silica_eV": -2.249, "slab_gap_eV": 2.813, "highest_filled_state_shares": {"Si": 0.04, "O": 0.94, "Hf": 0.0, "Li": 0.02, "Al": 0.0}, "lowest_empty_state_shares": {"Si": 0.01, "O": 0.48, "Hf": 0.47, "Li": 0.02, "Al": 0.02}, "threshold_shift_V": 0.47, "largest_force_left_eV_per_angstrom": 0.117, "dopants": {"Al": {"effective_coordination_number": 3.95, "oxygen_bond_angstrom": 1.769, "share_of_its_oxygens_on_Si": 0.5, "share_of_its_oxygens_on_Hf": 0.62}, "Li": {"effective_coordination_number": 3.02, "oxygen_bond_angstrom": 1.968, "share_of_its_oxygens_on_Si": 0.63, "share_of_its_oxygens_on_Hf": 0.63}}, "Si_O_Si_bridges": 37, "oxygens_on_one_Si": 22, "O_O_bonds": 0}, "structure_from_the_learned_potentials": {"cell_angstrom": [10.5, 10.5, 28.0], "elements": "Si O O Si O O O O O O O O O O Si O O O O Si O Si O Si O O O Si O O Si O Si Si O O O O O Si O O Si Si Si Si Si O O O O O O Si Si O O O Si Si Si Si O O O O O O Si Si O O O O O Hf O O Hf Hf O O O Hf Hf O Hf O Hf O O Hf O O O O O O O O O O Hf Hf O Hf O Hf Hf Hf O O Hf O O O O O O O O Hf O O O O O O Hf O O Hf O Hf Hf O Hf O Hf Hf Hf O O O Li Li O O Li Al O Al Li O O O Li Li", "tags": "01100000110010110111111101010010011001101110101111100110110000110000011012222112121222122211122222122121112111112111221112112121122211112221212211111111111111", "positions_angstrom": [[5.218, 5.362, 8.133], [1.501, 6.362, 11.632], [8.478, 3.937, 9.568], [4.324, 3.213, 6.244], [1.137, 1.319, 6.06], [6.629, 0.207, 6.263], [0.399, 10.289, 8.214], [4.559, 6.758, 7.574], [1.972, 2.181, 10.533], [8.128, 4.594, 12.526], [2.836, 3.386, 5.603], [2.194, 7.564, 6.79], [0.819, 8.349, 10.189], [7.838, 1.337, 8.38], [1.084, 2.812, 9.366], [9.638, 6.252, 10.305], [4.456, 1.588, 6.373], [8.863, 9.023, 9.833], [5.715, 3.64, 11.764], [6.665, 10.008, 13.417], [5.597, 5.394, 9.723], [4.676, 9.622, 9.573], [4.132, 10.078, 10.956], [7.185, 3.066, 18.203], [0.028, 6.51, 5.642], [4.117, 5.806, 12.1], [10.154, 7.907, 7.795], [0.186, 7.225, 11.195], [5.563, 3.87, 5.368], [4.366, 4.037, 7.667], [7.654, 5.301, 13.902], [4.326, 9.26, 6.422], [7.028, 4.199, 6.07], [9.711, 4.981, 9.267], [10.023, 7.887, 12.497], [3.38, 8.829, 8.786], [7.637, 2.713, 6.278], [6.122, 8.799, 9.751], [5.46, 9.996, 16.832], [1.472, 2.885, 6.339], [3.308, 4.447, 10.386], [2.006, 9.727, 16.841], [1.49, 9.658, 15.292], [0.607, 7.782, 6.472], [2.594, 5.205, 11.668], [0.201, 0.11, 6.593], [7.436, 8.707, 10.719], [2.036, 3.983, 12.572], [7.625, 9.254, 14.556], [7.264, 7.325, 11.527], [3.734, 7.057, 18.215], [1.792, 2.91, 7.93], [9.182, 0.542, 6.282], [4.833, 4.708, 10.991], [8.587, 2.256, 9.502], [9.522, 5.233, 7.692], [8.036, 1.843, 10.935], [0.638, 4.352, 9.692], [10.381, 8.952, 9.028], [7.81, 1.194, 6.778], [5.103, 0.162, 6.815], [3.623, 8.076, 7.361], [10.169, 2.026, 9.269], [7.06, 4.54, 18.858], [5.194, 0.178, 8.422], [0.514, 9.245, 5.758], [6.644, 5.122, 7.365], [0.252, 3.848, 5.866], [9.777, 5.136, 6.104], [2.115, 2.376, 12.14], [8.841, 6.28, 14.378], [8.309, 4.967, 5.382], [0.363, 4.603, 19.012], [5.488, 8.498, 20.807], [5.489, 5.779, 20.622], [1.992, 7.034, 22.204], [1.99, 5.78, 20.622], [5.824, 2.556, 17.44], [0.112, 3.58, 17.22], [5.486, 1.778, 22.196], [7.204, 9.828, 18.87], [3.736, 0.485, 22.56], [3.758, 9.937, 19.004], [7.237, 9.616, 21.093], [0.238, 4.371, 21.11], [1.986, 3.253, 20.814], [7.308, 9.128, 16.878], [7.235, 2.926, 22.63], [8.985, 1.778, 22.198], [8.988, 3.257, 20.817], [7.326, 9.846, 11.959], [3.831, 3.481, 17.161], [7.258, 1.811, 19.216], [7.237, 8.18, 22.626], [1.982, 0.53, 20.609], [8.992, 5.784, 20.629], [8.985, 0.531, 20.61], [1.99, 8.5, 20.806], [1.011, 8.15, 14.905], [0.236, 2.925, 22.632], [5.486, 0.527, 20.608], [4.438, 3.045, 15.152], [3.738, 4.368, 21.103], [1.889, 0.341, 18.485], [6.125, 5.885, 14.062], [5.444, 6.065, 18.466], [3.74, 8.182, 22.625], [2.009, 5.932, 18.557], [4.316, 1.048, 14.207], [9.549, 8.203, 14.427], [9.036, 8.002, 16.526], [5.174, 5.076, 16.682], [5.489, 7.032, 22.205], [5.105, 9.617, 13.65], [0.101, 9.95, 18.995], [0.436, 1.782, 18.137], [7.235, 0.484, 22.565], [3.741, 5.737, 22.577], [3.872, 4.525, 18.95], [0.083, 10.438, 14.927], [8.373, 0.28, 16.787], [3.739, 9.617, 21.089], [8.608, 2.831, 17.439], [2.058, 4.484, 17.008], [7.239, 5.737, 22.583], [7.258, 3.896, 14.8], [8.989, 8.503, 20.815], [0.557, 7.203, 18.337], [9.075, 0.832, 18.535], [5.488, 3.252, 20.811], [0.246, 5.738, 22.586], [1.985, 1.778, 22.197], [7.027, 7.223, 17.966], [5.417, 0.652, 18.488], [7.442, 2.644, 12.58], [9.589, 5.257, 16.713], [0.24, 9.618, 21.091], [0.233, 0.484, 22.566], [8.991, 7.035, 22.211], [9.222, 6.619, 18.003], [7.238, 4.371, 21.108], [2.728, 10.348, 14.483], [3.736, 2.926, 22.626], [0.243, 8.181, 22.625], [10.204, 4.875, 14.808], [3.744, 8.822, 17.427], [0.235, 2.965, 15.343], [0.948, 1.612, 12.863], [8.063, 2.135, 15.534], [5.588, 4.472, 15.073], [3.437, 1.69, 17.9], [10.436, 1.604, 14.236], [7.775, 5.688, 10.971], [8.803, 1.887, 13.779], [3.557, 1.826, 12.661], [6.36, 1.165, 13.706], [5.665, 7.062, 12.6], [3.466, 9.511, 12.447]]}, "structure_after_r2SCAN": {"cell_angstrom": [10.5, 10.5, 28.0], "elements": "Si O O Si O O O O O O O O O O Si O O O O Si O Si O Si O O O Si O O Si O Si Si O O O O O Si O O Si Si Si Si Si O O O O O O Si Si O O O Si Si Si Si O O O O O O Si Si O O O O O Hf O O Hf Hf O O O Hf Hf O Hf O Hf O O Hf O O O O O O O O O O Hf Hf O Hf O Hf Hf Hf O O Hf O O O O O O O O Hf O O O O O O Hf O O Hf O Hf Hf O Hf O Hf Hf Hf O O O Li Li O O Li Al O Al Li O O O Li Li", "tags": "01100000110010110111111101010010011001101110101111100110110000110000011012222112121222122211122222122121112111112111221112112121122211112221212211111111111111", "positions_angstrom": [[5.218, 5.362, 8.133], [1.484, 6.3, 11.597], [8.475, 3.915, 9.555], [4.324, 3.213, 6.244], [1.137, 1.319, 6.06], [6.629, 0.207, 6.263], [0.399, 10.289, 8.214], [4.559, 6.758, 7.574], [1.983, 2.111, 10.476], [8.157, 4.529, 12.424], [2.836, 3.386, 5.603], [2.194, 7.564, 6.79], [0.837, 8.323, 10.159], [7.838, 1.337, 8.38], [1.08, 2.782, 9.348], [9.638, 6.232, 10.268], [4.456, 1.588, 6.373], [8.87, 9.015, 9.803], [5.693, 3.576, 11.729], [6.643, 9.952, 13.312], [5.566, 5.366, 9.73], [4.694, 9.6, 9.554], [4.195, 10.031, 10.964], [7.185, 3.089, 18.01], [0.028, 6.51, 5.642], [4.071, 5.707, 12.092], [10.154, 7.907, 7.795], [0.195, 7.189, 11.14], [5.563, 3.87, 5.368], [4.366, 4.037, 7.667], [7.662, 5.269, 13.773], [4.326, 9.26, 6.422], [7.028, 4.199, 6.07], [9.716, 4.95, 9.254], [10.025, 7.878, 12.416], [3.38, 8.829, 8.786], [7.637, 2.713, 6.278], [6.13, 8.749, 9.667], [5.46, 10.071, 16.6], [1.472, 2.885, 6.339], [3.279, 4.373, 10.35], [2.006, 9.698, 16.688], [1.483, 9.577, 15.149], [0.607, 7.782, 6.472], [2.554, 5.122, 11.634], [0.201, 0.11, 6.593], [7.438, 8.669, 10.642], [1.959, 3.899, 12.515], [7.616, 9.214, 14.446], [7.27, 7.286, 11.449], [3.718, 7.084, 18.013], [1.792, 2.91, 7.93], [9.182, 0.542, 6.282], [4.793, 4.636, 10.964], [8.597, 2.243, 9.483], [9.522, 5.233, 7.692], [8.07, 1.788, 10.911], [0.631, 4.313, 9.711], [10.381, 8.952, 9.028], [7.81, 1.194, 6.778], [5.103, 0.162, 6.815], [3.623, 8.076, 7.361], [10.169, 2.009, 9.232], [7.062, 4.567, 18.655], [5.194, 0.178, 8.422], [0.514, 9.245, 5.758], [6.644, 5.122, 7.365], [0.252, 3.848, 5.866], [9.777, 5.136, 6.104], [2.088, 2.29, 12.079], [8.84, 6.248, 14.251], [8.309, 4.967, 5.382], [0.354, 4.621, 18.812], [5.483, 8.535, 20.595], [5.484, 5.816, 20.41], [1.986, 7.071, 21.992], [1.985, 5.817, 20.41], [5.813, 2.592, 17.264], [0.123, 3.598, 17.011], [5.481, 1.815, 21.984], [7.174, 9.851, 18.672], [3.731, 0.522, 22.348], [3.769, 9.972, 18.799], [7.232, 9.653, 20.881], [0.233, 4.408, 20.898], [1.98, 3.29, 20.602], [7.301, 9.138, 16.699], [7.229, 2.963, 22.418], [8.98, 1.816, 21.986], [8.982, 3.294, 20.605], [7.314, 9.81, 11.866], [3.801, 3.505, 16.954], [7.256, 1.84, 19.029], [7.232, 8.217, 22.414], [1.976, 0.567, 20.397], [8.986, 5.822, 20.416], [8.979, 0.568, 20.397], [1.984, 8.538, 20.594], [1.005, 8.064, 14.805], [0.23, 2.962, 22.419], [5.481, 0.565, 20.396], [4.425, 3.031, 14.991], [3.732, 4.405, 20.89], [1.887, 0.366, 18.281], [6.135, 5.861, 13.892], [5.418, 6.084, 18.254], [3.734, 8.219, 22.413], [1.994, 5.969, 18.343], [4.314, 0.964, 14.13], [9.546, 8.171, 14.321], [9.018, 8.0, 16.398], [5.141, 5.096, 16.475], [5.483, 7.069, 21.993], [5.101, 9.526, 13.573], [0.096, 9.984, 18.796], [0.444, 1.808, 17.944], [7.229, 0.521, 22.353], [3.736, 5.774, 22.365], [3.854, 4.546, 18.748], [0.076, 10.361, 14.807], [8.377, 0.291, 16.604], [3.733, 9.654, 20.877], [8.612, 2.848, 17.258], [2.043, 4.528, 16.801], [7.234, 5.774, 22.371], [7.234, 3.876, 14.683], [8.984, 8.54, 20.603], [0.522, 7.208, 18.153], [9.083, 0.87, 18.331], [5.483, 3.29, 20.599], [0.241, 5.775, 22.374], [1.979, 1.815, 21.985], [6.992, 7.236, 17.78], [5.414, 0.687, 18.276], [7.422, 2.596, 12.512], [9.586, 5.253, 16.515], [0.234, 9.656, 20.879], [0.228, 0.521, 22.354], [8.986, 7.072, 21.999], [9.198, 6.584, 17.833], [7.232, 4.408, 20.896], [2.722, 10.244, 14.332], [3.73, 2.963, 22.414], [0.237, 8.218, 22.412], [10.246, 4.803, 14.532], [3.746, 8.855, 17.213], [0.279, 2.914, 15.168], [0.913, 1.486, 12.746], [8.015, 2.086, 15.418], [5.558, 4.459, 14.881], [3.422, 1.703, 17.662], [10.41, 1.523, 14.12], [7.751, 5.641, 10.877], [8.777, 1.838, 13.716], [3.531, 1.784, 12.621], [6.33, 1.101, 13.603], [5.649, 7.044, 12.462], [3.463, 9.382, 12.399]]}, "run_times": ["melt and quench of 2 cells with the learned potential PET-MAD, 64 runs (158 atoms): 1,994 to 8,509 s each on 4 vCPUs (AMD EPYC, Intel Xeon).", "r²SCAN relaxation, 126 runs (158 atoms): 89 to 1,089 s each on 16 vCPUs (AMD EPYC, Intel Xeon).", "HSE06 single point, 4 runs (158 atoms): 384 to 628 s each on 16 vCPUs (AMD EPYC, Intel Xeon)."]}